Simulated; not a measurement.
{"formula": "Zr2SeS3", "space_group": "Pmn2_1", "property": "surface energy and band edges", "of": {"face": "(0 0 1)", "terminations": ["Se, with S at 0.18 Å beneath it as cut", "2 S, with 2 Zr at 1.41 Å beneath it as cut"]}, "method": {"name": "r²SCAN+rVV10 on a slab, with HSE06 for the band edges that are marked so", "program": "dft", "known_error": "In our tests on ten faces, ionisation energies were on average 0.4 eV off in HSE06 and 0.8 in r²SCAN, and up to 1.1 and 1.7 too low (MgO), and seven faces' affinities 0.3 and 0.4 eV off on average, and up to 0.9 and 1.2; the surface energy is untested."}, "notes": ["Layers, chains or molecules can stay where the learned potential left them, with forces under the limit, so the outer atoms' moves are unsure.", "The cut breaks no bond between nearest neighbours.", "The slab's two sides differ, so its energy and stress are their means, and any pair of numbers is in the order of the terminations.", "The slab is bare and stoichiometric. A learned potential (PET-OMat) chose its cut and starting positions, from which r²SCAN+rVV10 relaxed it, with its middle held. A reconstruction may have been missed."], "caution": "The crystal's structure or ground state is in some doubt; see the notes after the results.", "values": {"mean_surface_energy_J_per_m2": 0.15, "cleavage_energy_meV_per_A2": 18.3, "ionisation_energy_eV": [6.51, 6.27], "electron_affinity_eV": [5.41, 5.18], "ionisation_energy_hse06_eV": [6.73, 6.52], "electron_affinity_hse06_eV": [5.2, 5.0], "mean_tensile_surface_stress_averaged_over_directions_N_per_m": 0.0, "outer_atoms_move_out_from_slab_middle_A": [{"Se": 0.02}, {"S": 0.01}]}, "measured": ["Measured on ZrS1.5Se0.5 (alloy, P-3m1): ionisation energy 6.74 eV ((001) face, photoemission threshold)."], "structure": {"cell": {"a": 3.703, "b": 6.414, "c": 12.077}, "sites": [["Zr", "2a", 0, 0.0809, 0], ["Zr", "2a", 0, 0.4149, 0.4979], ["Se", "2a", 0, 0.7504, 0.3647], ["S", "2a", 0, 0.0827, 0.6166], ["S", "2a", 0, 0.4153, 0.1155], ["S", "2a", 0, 0.7496, 0.8797]], "relaxed_in": "r²SCAN+rVV10", "starting_structure": "a calculated one from the Open Quantum Materials Database", "slab": {"atoms": 24, "thickness_A": 24.2, "surface_cell": {"a": 3.7, "b": 6.41, "gamma": 90.0}}}, "ground_state": {"method": "r²SCAN+rVV10", "program": "dft", "energy_above_hull_meV_per_atom": 6, "magnetic_order": "none"}, "notes_on_the_results": {"notes": ["The remaining notes are on the crystal's structure and ground state.", "At its size, the gap in r²SCAN+rVV10 is typically 20 to 40% too narrow, by our tests, and can be under half the real one."]}, "run_times": {"this_property": ["The learned potential PET-OMat, first guess at the structure, which DFT may not use (12 atoms): 8 s on 4 vCPUs (Intel Xeon).", "The learned potential PET-OMat, screening and relaxations of candidate slabs (at most 128 atoms, 13 faces): 2.8 min on 16 vCPUs (AMD EPYC).", "r²SCAN+rVV10 single point, 2 runs (24 atoms, cell with vacuum): 15 s (24 k-points) and 43 s (40 k-points) on 16 vCPUs (Intel Xeon).", "r²SCAN+rVV10 single point, 4 runs (12 atoms): from 17 s (15 k-points, cell with vacuum) to 33 s (24 k-points, cell with vacuum) on 4 vCPUs (Intel Xeon), summing to 1.7 min.", "r²SCAN+rVV10 relaxation in a fixed cell, 2 runs (15 k-points, cell with vacuum, 4 steps): 13 s (12 atoms) and 21 s (24 atoms) on 16 vCPUs (Intel Xeon).", "r²SCAN+rVV10 single point with band energies (24 atoms, 40 k-points, bands at 26 k-points, cell with vacuum): 42 s on 16 vCPUs (Intel Xeon).", "r²SCAN+rVV10 single point with band energies, 2 runs (12 atoms, bands at 1 k-point): 17 s (30 k-points) and 23 s (64 k-points) on 4 vCPUs (Intel Xeon).", "HSE06 single point, 2 runs (12 atoms): 14 s (15 k-points, cell with vacuum) and 23 s (64 k-points) on 16 vCPUs (AMD EPYC).", "Together these used 1.7 vCPU-hours."]}}